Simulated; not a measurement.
{"formula": "BaAu4In4", "space_group": "P4_2/nmc", "property": "plasma frequency and Fermi velocity", "method": {"name": "r²SCAN", "program": "The DFT code and BoltzTraP2 26.3.1", "known_error": "In our tests on 28 metals, its plasma frequencies missed the measured ones by 13% in the median and were mostly too high, most of all in the magnets Fe and FeSn, at 1.7 and 2.6 times the measured."}, "notes": ["BoltzTraP2 interpolated the bands from 825 irreducible k-points. The sums over the Fermi surface are at 300 K, without spin–orbit coupling. The plasma frequency is Drude's, unscreened. All electrons are taken to have one mean free path λ, which isn't calculated. Correlations that make electrons heavier are left out."], "structure": {"origin_choice": 2, "cell": {"a": 6.905, "c": 9.294}, "sites": [["Ba", "2a", 0.75, 0.25, 0.75], ["Au", "8g", 0.25, 0.0484, 0.5796], ["In", "8g", 0.25, 0.0111, 0.877]], "relaxed_in": "r²SCAN", "starting_structure": "a calculated one from the Alexandria database"}, "values": {"plasma_frequency_eV": 4.63, "rms_fermi_velocity_1e5_m_per_s": 6.98, "resistivity_times_mean_free_path_1e-16_ohm_m2": 17.5, "lowest_plasma_frequency_eV": 4.07, "highest_plasma_frequency_eV": 4.89, "resistivity_times_mean_free_path_along_best_axis_1e-16_ohm_m2": 15.8, "resistivity_times_mean_free_path_along_worst_axis_1e-16_ohm_m2": 22.4}, "ground_state": {"method": "r²SCAN", "program": "dft", "energy_above_hull_meV_per_atom": 17, "magnetic_order": "none"}, "notes_on_the_results": {"notes": ["The plasma frequency is 4.89 eV in the ab plane and 4.07 along c, with a root mean square of 4.63. On their own k-mesh, these sums have 0.41 states per eV and atom at the Fermi level.", "The resistivity times λ is 15.8 × 10⁻¹⁶ Ω m² in the ab plane and 22.4 along c, with a harmonic mean of 17.5."]}, "run_times": {"this_property": ["r²SCAN single point with band energies, 10 runs (18 atoms, 96 k-points): from 19 s (bands at 60 k-points) to 1.9 min (bands at 320 k-points) on 16 vCPUs, summing to 7.7 min.", "BoltzTraP2, band interpolation and Boltzmann transport, 5 runs (18 atoms): from 5 s (9 bands, 30 irreducible k-points) to 11 s (10 bands, 825 irreducible k-points) on 4 vCPUs (Intel Xeon), summing to 38 s.", "Together these used 2.1 vCPU-hours."]}}